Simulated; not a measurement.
{"formula": "AgCrF4", "space_group": "Pmna", "property": "relaxed structure and formation energy", "method": {"name": "r²SCAN+U (U = 1 eV on Cr)", "program": "dft", "known_error": "On oxides and halides with a U in our tests, it missed measured formation enthalpies by 0.03 eV per atom and volumes by 1% on average. Its competing phases and elements may have used any of our builds. Put on one zero, their energies agreed within 0.13 meV per atom in nine of ten, but about one magnetic run in fifty ended in another state."}, "notes": ["A learned potential took the relaxation's first steps, and DFT finished it. No distortion of lower symmetry was looked for, except any that an order of spins or orbitals brings, so the crystal may be unstable against one.", "The hull is built from a list of measured and predicted phases of these elements, in the same method. Most of those were relaxed by a learned potential and then loosely by DFT, which in a few left the potential's cell as it was.", "The energies of the metals with a U, and of O₂, F₂ and Cl₂, each have a shift that is fitted to measured formation enthalpies.", "In our tests on fluorides of Cr and Co, the method favoured the metal's higher valence by about 0.2 eV per metal atom, which bears on the energy above the hull.", "A label such as F1 counts that element's sites, in the structure's order.", "The formation energy is relative to fcc Ag, Cr's fitted energy and F₂'s fitted energy.", "Our list of phases has no other structure of this formula, so none was compared.", "In our tests on five chlorides and bromides, the gap in r²SCAN with a U was up to 1.5 eV too narrow. We have tested no fluoride, whose gap may be several eV too narrow.", "r²SCAN+U can choose the wrong magnetic order, or give one to a crystal that really has none."], "values": {"formation_energy_eV_per_atom": -2.414, "energy_above_hull_meV_per_atom": 31, "band_gap_eV": 2.73, "gap_is_direct": false, "least_direct_gap_eV": 2.81, "density_g_per_cm3": 4.96, "volume_Å3_per_atom": 13.17, "magnetic_order": "antiferromagnetic", "kind_of_order_is_decided_in_this_method": true, "net_moment_μB_per_formula_unit": 0.0, "dimensions_of_bonding": 3, "is_polar": false, "nearest_neighbours_Å": {"Cr–F": 1.87, "Ag–F": 2.2}, "neighbours": {"Ag": "2 F at 2.20 Å (180° apart) [8 more F at 2.97 to 2.99 Å]", "Cr": "6 F (2 at 1.87 and 4 at 1.93 Å) [CrF₆ octahedron, angles 86 to 94°]", "F1": "2 Cr at 1.93 Å (143° apart)", "F2": "1 Cr at 1.87 Å and 1 Ag at 2.20 Å (Cr–F–Ag 145°)"}, "shortest_distances_of_other_pairs_Å": {"Ag–Ag": 3.66, "Cr–Cr": 3.66, "Ag–Cr": 3.89}, "lowest_mixture_of_other_formulas": [{"formula": "Ag2CrF5", "space_group": "C2/c", "share_of_atoms": 0.667, "formation_energy_eV_per_atom": -2.145, "structure_is_from": "Alexandria"}, {"formula": "CrF3", "space_group": "R-3c", "share_of_atoms": 0.333, "formation_energy_eV_per_atom": -3.044, "structure_is_from": "the Materials Project"}], "energy_above_that_mixture_meV_per_atom": 31}, "structure": {"cell": {"a": 5.291, "b": 5.898, "c": 5.066}, "sites": [["Ag", "2a", 0, 0, 0], ["Cr", "2c", 0.5, 0.5, 0], ["F", "4g", 0.25, 0.3963, 0.25], ["F", "4h", 0, 0.2053, 0.638]], "relaxed_in": "r²SCAN+U (U = 1 eV on Cr)", "before_relaxation": {"source": "a calculated one from the Open Quantum Materials Database", "space_group": "Pmna", "cell": {"a": 5.157, "b": 5.778, "c": 5.052}, "sites": [["Ag", "2a", 0, 0, 0], ["Cr", "2c", 0.5, 0.5, 0], ["F", "4g", 0.25, 0.3868, 0.25], ["F", "4h", 0, 0.1991, 0.6358]]}}, "notes_on_the_results": {"notes": ["Through its 6 F, Cr shares corners with 4 Cr (Cr–F–Cr 143°). That count leaves out Ag.", "The relaxed crystal is itself among the listed phases, one from OQMD.", "Occupations of the d shells' natural orbitals, out of 1 for each spin, with U = 1 eV on Cr: Cr, majority 0.97 × 3, 0.26, 0.21 and minority 0.21, 0.18, 0.09 × 2, 0.08.", "The band gap is indirect, from the zone-boundary point k = (0.5, 0, 0) to the zone-boundary point k = (0, 0.5, 0). The least direct gap lies at the zone-boundary point k = (0, 0.5, 0). Here k is in the reciprocal axes of the conventional cell."]}, "run_times": {"relaxation_and_ground_state": ["The learned potential PET-OMat, first guess at the structure, which DFT may not use (12 atoms): 9 s on 4 vCPUs (AMD EPYC).", "r²SCAN+U single point, 15 runs: from 8 s (12 atoms, 72 k-points, light settings) to 33 s (24 atoms, 36 k-points, spin-polarised, light settings) on 4 vCPUs (AMD EPYC), summing to 5.1 min.", "r²SCAN+U single point (12 atoms, 240 k-points, spin-polarised): 11 s on 16 vCPUs (AMD EPYC).", "r²SCAN+U relaxation (12 atoms, 54 k-points, spin-polarised, 7 steps): 23 s on 4 vCPUs (AMD EPYC).", "r²SCAN+U single point with band energies, 2 runs (12 atoms, 240 k-points, spin-polarised): 13 s (bands at 19 k-points) and 18 s (bands at 137 k-points) on 16 vCPUs (AMD EPYC).", "Together these used 34 vCPU-minutes."]}}